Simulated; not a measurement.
{"formula": "Ta2MoMn", "space_group": "Pmma", "property": "optical response and colour of a metal", "method": {"name": "r²SCAN", "program": "dft", "known_error": "In our tests on 21 metals, its reflectance near 633 nm missed the measured one by 4 percentage points in the median, but by 19 to 28 in copper, TiN and AuAl₂, and in an earlier test by 38 in VN."}, "notes": ["The spectrum is that of independent particles, without local fields or spin–orbit coupling. The free electrons' damping isn't calculated, but taken as 0.1 eV. The transitions between bands are smeared by 0.1 eV, and their lifetimes, which would smooth peaks and dips, are left out.", "A reflectance is a flat surface's at normal incidence, and the colour is that of its mirror reflection in daylight. They and ε are means over polarisations. The film is free-standing and has that mean ε, and the sunlight is AM1.5G. The sphere is far smaller than the wavelength, and a value for a range is a mean over photon energy.", "The lowest plasmon is taken as the first energy at which ε₁ rises through zero with an ε₂ under 2, or under 5 if that zero is sharp. The strongest peak of energy loss can lie far higher. Over 8 eV ε₁ often grazes zero, so the plasmon can be many eV wide, and another zero could have counted. Its energy hasn't been tested against measurement."], "structure": {"cell": {"a": 4.442, "b": 3.128, "c": 8.884}, "sites": [["Ta", "2e", 0.25, 0, 0.1156], ["Ta", "2e", 0.25, 0, 0.6332], ["Mo", "2f", 0.25, 0.5, 0.3698], ["Mn", "2f", 0.25, 0.5, 0.8808]], "relaxed_in": "r²SCAN", "starting_structure": "a calculated one from the Alexandria database"}, "values": {"unscreened_plasma_energy_of_free_electrons_eV": 5.82, "least_unscreened_plasma_energy_over_polarisations_eV": 4.98, "polarisation_of_plasmon_and_onset": "along b", "lowest_plasmon_eV": 22.87, "interband_onset_eV": null, "reflectance_percent": {"450 nm": 57, "550 nm": 58, "633 nm": 56, "650 nm": 56}, "permittivity_at_633_nm": {"ε1": 7.9, "ε2": 29}, "interband_ε2": {"0.5 eV": 37, "0.75 eV": 33, "1 eV": 39, "1.25 eV": 27, "1.5 eV": 26, "2 eV": 29, "3 eV": 21, "5 eV": 17}, "colour_CIELAB": {"L*": 81, "a*": -2, "b*": 1, "C*": 2}, "sunlight_absorbed_by_an_opaque_piece_percent": 39, "daylight_through_a_10_nm_film_percent": 14, "width_of_hyperbolic_range_eV": 0.0, "absorption_of_a_small_sphere_in_water_um2_per_um3": {"400 to 700 nm": 9.7, "700 to 1350 nm": 4.6}, "mean_interband_ε2_from_800_to_2500_nm": 31}, "ground_state": {"method": "r²SCAN", "program": "dft", "energy_above_hull_meV_per_atom": 49, "magnetic_order": "none"}, "notes_on_the_results": {"notes": ["The free electrons' plasma energy is 5.82 eV (6.0 along a, 6.4 along b and 5.0 along c). The plasmon is given for light polarised along b, where the crystal conducts best. That polarisation's ε₁ first rises through zero at 1.46 eV, but with an ε₂ of 25 that is too damped to count as a plasmon. The lowest zero that is sharp, or has little loss, is the plasmon at 22.87 eV.", "For light polarised along b, the ε₂ of the transitions between bands is already over 1 at 0.3 eV, the lowest energy that is looked at, so no onset is given. A clear window, in which it stays under 1 just above the plasmon, is looked for only where the plasmon lies under 5 eV.", "The absorption of a small sphere of it in water has no strong, clear peak between 0.5 and 5 eV, but rises to 30 μm² per μm³ by 5 eV. The sphere's plasmon needs ε₁ near −3.5 and a small ε₂.", "From 2.46 eV to 4.01 eV, ε₁ is negative for one polarisation and positive for another, and that is the widest of several such stretches. But to count as hyperbolic it has to be larger in size than ε₂ in both, and no such range is 0.05 eV wide. Within that stretch it comes nearest at 3.15 eV, where ε is −1.6 + 21i along a, −1.7 + 19i along b and 1.8 + 20i along c."]}, "run_times": {"this_property": ["r²SCAN single point with independent-particle optics (8 atoms, 512 k-points, 135 bands, k·p interpolation between the k-points): 4.1 min on 4 vCPUs (Intel Xeon)."]}}